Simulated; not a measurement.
{"formula": "Ba3Pt4Sb4", "space_group": "Immm", "property": "band gap", "method": {"name": "HSE06, without phonons or spin–orbit coupling, but for the values that name the coupling", "program": "dft", "known_error": "In our tests HSE06 closed several narrow gaps, of up to 0.3 eV, and an optical one of 0.75 eV. A zero can also be false where the real crystal has a lower symmetry."}, "structure": {"cell": {"a": 4.717, "b": 4.85, "c": 25.926}, "sites": [["Ba", "2a", 0, 0, 0], ["Ba", "4j", 0.5, 0, 0.145], ["Pt", "4i", 0, 0, 0.4474], ["Pt", "4j", 0.5, 0, 0.298], ["Sb", "4i", 0, 0, 0.2491], ["Sb", "4j", 0.5, 0, 0.4023]], "relaxed_in": "r²SCAN+rVV10", "starting_structure": "a calculated one from the Alexandria database"}, "values": {"band_gap_eV": 0.0, "band_gap_with_spin_orbit_eV": 0.0}, "ground_state": {"method": "r²SCAN+rVV10", "program": "dft", "energy_above_hull_meV_per_atom": 39, "band_gap_eV": 0.0, "band_gap_with_spin_orbit_eV": 0.0, "magnetic_order": "none"}, "notes_on_the_results": {"notes": ["When HSE06 is made self-consistent with spin–orbit coupling, there is still no gap."]}, "run_times": {"this_property": ["HSE06 single point with band energies (11 atoms, 64 k-points, bands at 11 k-points): 6.5 min on 16 vCPUs (AMD EPYC).", "r²SCAN+SOC single point with band energies (11 atoms, 96 k-points, with a search for the band edges over many further k-points): 61 s on 16 vCPUs (AMD EPYC).", "HSE06+SOC single point with band energies (11 atoms, 64 k-points, bands at 5 k-points): 3.6 min on 32 vCPUs (AMD EPYC).", "r²SCAN single point, 2 runs (11 atoms): 8 s (35 k-points) and 29 s (288 k-points) on 4 vCPUs (AMD EPYC).", "r²SCAN single point with band energies (11 atoms, 144 k-points, bands at 144 k-points): 19 s on 16 vCPUs (AMD EPYC).", "Together these used 4.1 vCPU-hours."]}}